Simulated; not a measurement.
{"formula": "TaCoPd", "space_group": "Cmcm", "property": "altermagnetism and spin splitting", "method": {"name": "r²SCAN", "program": "dft", "known_error": "Its classing of a given order agreed with a second analysis for all 137 antiferromagnets in our tests, so it is as sure as the calculated order and structure."}, "notes": ["In the calculated order, spins are opposed in all of the Co–Co pairs at 2.66 Å and in none at 3.08 Å. The real crystal's pattern can be another.", "The values leave out spin–orbit coupling.", "The remaining notes are on the crystal's structure and ground state.", "r²SCAN puts the magnetic metals Cr, Fe and Co too low in energy beside many of their compounds, so one that has been made can seem unstable, most of all where that element is among its competing phases.", "r²SCAN can give a metal moments that are too large, or that the real one lacks, and can choose the wrong order."], "values": {"is_altermagnet": false, "largest_spin_moment_within_a_sphere_μB": 1.32}, "structure": {"cell": {"a": 3.082, "b": 13.057, "c": 4.269}, "sites": [["Ta", "4c", 0, 0.0939, 0.25], ["Co", "4c", 0, 0.4393, 0.25], ["Pd", "4c", 0, 0.7707, 0.25]], "relaxed_in": "r²SCAN", "starting_structure": "a calculated one from the Alexandria database"}, "ground_state": {"method": "r²SCAN", "program": "dft", "energy_above_hull_meV_per_atom": 14, "magnetic_order": "antiferromagnetic"}, "notes_on_the_results": {"notes": ["It isn't an altermagnet, since an inversion takes one spin's atoms to the other's, which makes the two spins' bands the same at every k-point. None of the orders that were searched is one."]}}